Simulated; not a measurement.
{"formula": "Ta2CrB6", "space_group": "P6/mmm", "property": "magnetic ground state among collinear orders", "method": {"name": "r²SCAN", "program": "dft", "known_error": "On metals of V to Ni other than oxides and halides in our tests, it told rightly whether a magnet has a net moment or is an antiferromagnet in 82 of 96, made strong magnets' net moments 14% too large on average, and gave moments to 13 of 22 that have no magnetic order. Its competing phases and elements may have used one too. Put on one zero, their energies agreed within 0.13 meV per atom in nine of ten, but about one magnetic run in fifty ended in another state."}, "notes": ["The moments are spins alone, and a site's is that within a sphere whose radius is about 0.4 of its atom's shortest bond.", "The values with spin–orbit coupling rest on a further run, with no atom moved and the spins started along c. All the others leave it out.", "Moments that are too large can reverse the polarisation's sign, as they do in iron.", "r²SCAN puts the magnetic metals Cr, Fe and Co too low in energy beside many of their compounds, so one that has been made can seem unstable, most of all where that element is among its competing phases.", "In our tests r²SCAN made most magnetic metals' net moments too large, a few by over half. A weak moment can be several times too large, and even a large one may not be real."], "caution": "Some of these results are doubtful; see the notes after them.", "structure": {"cell": {"a": 3.066, "c": 9.673}, "sites": [["Ta", "2e", 0, 0, 0.331], ["Cr", "1a", 0, 0, 0], ["B", "2d", "1/3", "2/3", 0.5], ["B", "4h", "1/3", "2/3", 0.1568]], "relaxed_in": "r²SCAN", "starting_structure": "a calculated one, made by putting other elements into a structure from the Materials Project or the Crystallography Open Database and relaxing it with the learned potential PET-OMat"}, "values": {"magnetic_order": "ferromagnetic", "kind_of_order_is_decided_in_this_method": true, "net_moment_μB_per_formula_unit": 2.45, "magnetisation_T": 0.36, "site_moments_μB": {"Cr": 2.4}, "spin_polarisation_at_fermi_level_percent": -5, "with_spin_orbit": {"sizes_of_spin_moments_μB": {"Cr": 2.39}, "net_spin_moment_μB_per_formula_unit": 2.36}, "without_it_on_the_same_k_points": {"sizes_of_spin_moments_μB": {"Cr": 2.39}, "net_spin_moment_μB_per_formula_unit": 2.35}, "list_of_orders": [{"order": "parallel spins", "energy_meV_per_magnetic_atom": 0}, {"order": "spins opposed in none of the Cr–Cr pairs at 3.07 Å, none at 5.31 Å and all at 9.67 Å", "energy_meV_per_magnetic_atom": 11.2}, {"order": "spins opposed in 1/3 of the Cr–Cr pairs at 3.07 Å, 2/3 at 5.31 Å and none at 9.67 Å", "energy_meV_per_magnetic_atom": 143}, {"order": "spins opposed in 2/3 of the Cr–Cr pairs at 3.07 Å, 2/3 at 5.31 Å and all at 9.67 Å", "energy_meV_per_magnetic_atom": 222}]}, "ground_state": {"method": "r²SCAN", "program": "dft", "energy_above_hull_meV_per_atom": 35}, "notes_on_the_results": {"notes": ["By their coarse meshes of k-points, the list's energies can be several meV off.", "The polarisation is averaged over about 0.1 eV, and is negative since it favours the minority spin.", "This is the lowest state found from seven collinear starts. The list's distances and energies, per Cr, are from rougher runs with fewer k-points, on the structure relaxed from parallel spins. With the two compared states relaxed and with the full k-points, the best other state lies 13.4 meV per Cr higher. The list leaves out further states, from +226 up."]}}